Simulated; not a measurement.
{"formula": "Pd4Pt3Ag", "space_group": "C2/m", "property": "orbital make-up of the electronic states", "method": {"name": "r²SCAN, with Löwdin's projections of the states", "program": "our DFT code", "known_error": "In our tests on 61 crystals, our DFT code and VASP agreed within 0.05 eV on a centre and 1 point on a share nine times in ten, but another choice of orbitals often changes a share by 10 to 60% of itself, and typically moves a centre by 0.1 eV, or by 0.3 for an early metal's d and 0.7 for a metal's p."}, "notes": ["Our DFT code projects the states on free atoms' orbitals, made orthogonal by Löwdin's method, and our own script averages over energy, so counts and shares are approximate.", "A shell's centre is the mean energy of the middle 80% of its filled states, over all its element's atoms, and its marks are the means around their 10% and 90% points. Its count includes its share of the bonds, so a formally empty shell has one too.", "Energies are from the Fermi level, and states are counted down to −12 eV. A shell may have gaps between its marks, so its centre is a mean and needn't be a level. Weight in a distant band can pull a mark far out, and the centre too.", "Densities of states are of both spins, and are converged to about 5%, except beside narrow peaks and in dips. Those at the Fermi level are averaged over about 0.1 eV, so beside a steep edge they take in its tail.", "The rest of the states lies in shells that aren't named, such as most elements' outer s, or in no orbital, as between the atoms. Most metals' empty p shells aren't projected on, so their neighbours' counts and shares take in part of that weight.", "These states are calculated without spin–orbit coupling, which would split Pt 5d."], "caution": "The crystal's structure or ground state is in some doubt; see the notes after the results.", "values": {"filled_shells": {"Pd 4d": {"electrons_per_atom": 9.3, "centre_eV": -2.62, "lower_mark_eV": -5.1, "upper_mark_eV": -0.6}, "Pt 5d": {"electrons_per_atom": 9.0, "centre_eV": -2.97, "lower_mark_eV": -5.3, "upper_mark_eV": -0.5}, "Ag 4d": {"electrons_per_atom": 9.8, "centre_eV": -4.34, "lower_mark_eV": -5.6, "upper_mark_eV": -2.0}}, "states_at_the_fermi_level_per_eV_per_atom": 1.28, "mean_states_per_eV_per_atom_in_ranges_from_the_fermi_level": {"−1.5 to 0 eV": 1.55, "−0.3 to 0 eV": 1.53, "0 to 0.3 eV": 0.96, "0 to 1.5 eV": 0.46}, "shares_at_the_fermi_level_percent": {"Pd 4d": 49, "Pt 5d": 44, "Ag 4d": 2, "the rest": 5}, "states_at_the_fermi_level_per_eV_per_atom_of_its_element": {"Pd 4d": 1.25, "Pt 5d": 1.51, "Ag 4d": 0.18}}, "structure": {"cell": {"a": 8.797, "b": 3.943, "c": 7.914, "beta": 116.74}, "sites": [["Pd", "4i", 0.2462, 0, 0.8742], ["Pd", "4i", 0.2511, 0, 0.3748], ["Pt", "2a", 0, 0, 0], ["Pt", "4i", 0.497, 0, 0.7565], ["Ag", "2c", 0, 0, 0.5]], "relaxed_in": "r²SCAN", "starting_structure": "a calculated one from the Alexandria database"}, "ground_state": {"method": "r²SCAN", "program": "our DFT code", "energy_above_hull_meV_per_atom": 38, "magnetic_order": "ferromagnetic"}, "notes_on_the_results": {"notes": ["Within 1.5 eV of the Fermi level the density of states, per eV and atom and averaged over about 0.1 eV, is highest (1.68) at −1.25 eV. Within 1.5 eV of the Fermi level it is lowest (0.25) at +1.35 eV.", "The remaining notes are on the crystal's structure and ground state.", "DFT often gives a metal weak moments that the real one lacks, so this one's may not be real.", "The moments vanish in a run with spin–orbit coupling, so the magnetic order that is given may exist only without it."]}, "run_times": {"this_property": ["Our DFT code, r²SCAN single point with density of states (8 atoms, 10×10×10 k-mesh, 19×19×19 k-mesh for the density of states, spin-polarised): 3.2 min on 16 vCPUs (AMD EPYC)."]}}